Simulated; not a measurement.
{"formula": "Sb3Br2F16", "space_group": "C2/c", "property": "relaxed structure and formation energy", "method": {"name": "r²SCAN+rVV10", "program": "dft", "known_error": "On crystals of molecules or chains in our tests, it missed measured formation enthalpies by 0.07 eV per atom and volumes by 3% on average; but in 131 F-rich crystals, r²SCAN+rVV10, mostly without a U, made every volume smaller than the measured one, by 6% on average. Its competing phases and elements may have used any of our builds. Put on one zero, their energies agreed within 0.13 meV per atom in nine of ten, but about one magnetic run in fifty ended in another state."}, "notes": ["The values with spin–orbit coupling rest on a further run, with no atom moved and the spins started along c. All the others leave it out.", "The hull is built from a list of measured and predicted phases of these elements, in the same method. Most of those were relaxed by a learned potential and then loosely by DFT, which in a few left the potential's cell as it was.", "The cohesive energy is relative to free atoms, and not to free molecules.", "A label such as Sb1 counts that element's sites, in the structure's order.", "The formation energy is relative to rhombohedral Sb, solid Br₂ and F₂ molecules.", "Our list of phases has no other structure of this formula, so none was compared.", "r²SCAN+rVV10 can choose the wrong magnetic order, or give one to a crystal that really has none."], "caution": "Some of these results are doubtful; see the notes after them.", "values": {"formation_energy_eV_per_atom": -2.175, "energy_above_hull_meV_per_atom": 2, "cohesive_energy_eV_per_atom": 3.39, "band_gap_eV": 0.4, "gap_is_direct": false, "least_direct_gap_eV": 0.42, "density_g_per_cm3": 4.1, "volume_Å3_per_atom": 15.99, "magnetic_order": "ferromagnetic", "kind_of_order_is_decided_in_this_method": false, "net_moment_μB_per_formula_unit": 1.0, "formation_energy_with_spin_orbit_eV_per_atom": -2.172, "band_gap_with_spin_orbit_eV": 0.42, "dimensions_of_bonding": 0, "is_polar": false, "nearest_neighbours_Å": {"Sb–F": 1.86, "Br–Br": 2.21}, "neighbours": {"Sb1 and Sb2": "6 F at 1.86 to 2.10 Å", "Br": "1 Br at 2.21 Å", "F1, F2, F3, F4, F6, F7 and F8": "1 Sb at 1.86 to 1.89 Å", "F5": "2 Sb at 2.00 and 2.10 Å (140° apart)"}, "shortest_distances_of_other_pairs_Å": {"Sb–Sb": 3.86}, "lowest_mixture_of_other_formulas": [{"formula": "SbF5", "space_group": "I4/m", "share_of_atoms": 0.571, "formation_energy_eV_per_atom": -2.438, "structure_is_by_analogy": true}, {"formula": "SbBr2F6", "space_group": "P-1", "share_of_atoms": 0.429, "formation_energy_eV_per_atom": -1.831, "structure_is_by_analogy": true}], "energy_above_that_mixture_meV_per_atom": 2}, "measured": ["Measured at an unlisted temperature: a = 13.580 Å, b = 7.710 Å, c = 14.330 Å and β = 93.70° (Journal of the Chemical Society A: Inorganic, Physical, Theoretical, page 2318, 1971; COD 1533114). The relaxed volume is 10.3% smaller. In the measured cell, the relaxed fractional coordinates put the farthest atom 0.45 Å from its measured place. One Br atom's nearest Br in the measured crystal lies at 2.15 Å, and in the relaxed one those two lie 2.21 Å apart. One Sb atom's 6 nearest F in the measured crystal lie at a mean of 1.86 Å, and in the relaxed one the same atoms lie at a mean of 1.91 Å. Either the calculation or the measurement may be at fault, since published coordinates are often much less sure than the cell.", "Measured on Br2Sb3F16 (phase not stated): density 3.68 g/cm³ (X-ray density, single crystal X-ray diffraction).", "Measured: volume 17.82 Å³/atom (diffraction)."], "structure": {"cell": {"a": 12.472, "b": 7.549, "c": 14.276, "beta": 92.04}, "sites": [["Sb", "4c", 0.25, 0.25, 0], ["Sb", "8f", 0.1208, 0.3544, 0.6245], ["Br", "8f", 0.0666, 0.1643, 0.303], ["F", "8f", -0.0118, 0.4654, 0.6405], ["F", "8f", 0.0627, 0.2311, 0.5215], ["F", "8f", 0.1013, 0.1774, 0.7128], ["F", "8f", 0.1496, 0.148, 0.9166], ["F", "8f", 0.1473, 0.4458, 0.0254], ["F", "8f", 0.1852, 0.4837, 0.2086], ["F", "8f", 0.1941, 0.119, 0.0974], ["F", "8f", 0.2407, 0.224, 0.4052]], "relaxed_in": "r²SCAN+rVV10", "before_relaxation": {"source": "a measured one from the Crystallography Open Database", "space_group": "C2/c", "cell": {"a": 13.58, "b": 7.71, "c": 14.33, "beta": 93.7}, "sites": [["Sb", "4c", 0.25, 0.25, 0], ["Sb", "8f", 0.1285, 0.356, 0.6209], ["Br", "8f", 0.059, 0.1601, 0.3035], ["F", "8f", 0.0112, 0.4804, 0.6206], ["F", "8f", 0.0835, 0.2394, 0.52], ["F", "8f", 0.0921, 0.1825, 0.7013], ["F", "8f", 0.1488, 0.1651, 0.929], ["F", "8f", 0.1683, 0.4534, 0.0253], ["F", "8f", 0.1799, 0.4829, 0.207], ["F", "8f", 0.2007, 0.1387, 0.1004], ["F", "8f", 0.2477, 0.2411, 0.3932]]}}, "notes_on_the_results": {"notes": ["DFT reaches this structure both by itself and after a learned potential has taken the relaxation's first steps. No distortion of lower symmetry was looked for, except any that an order of spins or orbitals brings, so the crystal may be unstable against one.", "The crystal's relaxation moved far from the starting structure.", "Its volume ends 10% smaller and its cell's a ends 8% shorter than in the measured structure from which it began. The calculation leaves out thermal and zero-point expansion.", "Through its 6 F, Sb1 shares corners with 2 Sb (Sb–F–Sb 140°). Through its 6 F, Sb2 shares a corner with 1 Sb (Sb–F–Sb 140°). That count leaves out Br.", "The strongest bonds, judged by their lengths, form separate Sb₃F₁₆ and Br₂ groups, and the shortest contact between those is Br–F at 2.61 Å.", "The relaxed crystal is itself among the listed phases, one from the Materials Project, and the Materials Project or the COD lists a sample in its space group.", "The magnetic order is undecided, since the lowest states are too close to rank with confidence.", "The band gap is indirect, from the zone-boundary point k = (1, 0, 0) to Γ. Both edges of the gap belong to the minority spin. The least direct gap within one spin lies at the zone-boundary point k = (1, 0, 0). Here k is in the reciprocal axes of the conventional cell.", "In r²SCAN+rVV10, a gap as narrow as this crystal's is often half the real one, or less."]}, "run_times": {"relaxation_and_ground_state": ["The learned potential PET-MAD, first guess at the structure, which DFT may not use (42 atoms): 19 s on 4 vCPUs (AMD EPYC).", "r²SCAN+rVV10 single point, 20 runs: from 5 s (42 atoms, 24 k-points, light settings) to 84 s (42 atoms, 30 k-points, spin-polarised, light settings) on 16 vCPUs, summing to 8.4 min.", "r²SCAN+rVV10 relaxation, 8 runs (spin-polarised): from 11 s (42 atoms, 18 k-points, 2 steps) to 1.9 min (42 atoms, 30 k-points, 10 steps) on 16 vCPUs, summing to 8.0 min.", "r²SCAN+rVV10 single point with band energies, 3 runs (42 atoms, spin-polarised): from 39 s (24 k-points, bands at 15 k-points) to 1.9 min (60 k-points, bands at 74 k-points) on 16 vCPUs (Intel Xeon), summing to 4.5 min.", "r²SCAN+rVV10+SOC single point with band energies (42 atoms, 24 k-points, bands at 15 k-points): 1.9 min on 16 vCPUs (Intel Xeon).", "Together these used 6.1 vCPU-hours."]}}